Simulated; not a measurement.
{"formula": "CuS2", "space_group": "Pnnm", "property": "shifts of the vibrations at Γ with pressure", "method": {"name": "harmonic modes at Γ, from force constants by perturbation theory in r²SCAN, in cells with 2% less and more volume, with the shape and atoms relaxed", "program": "The DFT code, with our own scripts for the modes and their slopes", "known_error": "In our only test on a metal, Sb, the slope was nearly twice the measured one, while in 14 insulators without moments, half of 62 measured slopes, all under 10 cm⁻¹ per GPa, were met within 0.4."}, "notes": ["A Grüneisen parameter is −d ln ν/d ln V, and a slope is that times the frequency over the bulk modulus, both at zero pressure and 0 K.", "In our tests, two codes' Grüneisen parameters differed by up to 0.15 for lines above 170 cm⁻¹, and mostly by up to 0.4 for those from 90 to 150, and none under 90 was compared. For a line near 90 cm⁻¹ that pressure softens fast, they were −5.9 and −4.4.", "In our tests on 20 non-magnetic metals in r²SCAN, 1.5 times the k-points along each axis changed the highest line's Grüneisen parameter by 3% or less in 18, and by 10 and 14% in the other two.", "The k-points can move a metal's low modes far: in our tests a denser mesh raised one by half in one metal, and made a large imaginary one real in another."], "caution": "Some of these results are doubtful; see the notes after them.", "structure": {"cell": {"a": 4.701, "b": 5.824, "c": 3.588}, "sites": [["Cu", "2a", 0, 0, 0], ["S", "4g", 0.1722, 0.3956, 0]], "relaxed_in": "r²SCAN", "starting_structure": "a calculated one from the Materials Project"}, "values": {"highest_mode_slope_cm-1_per_GPa": 3.0, "highest_mode_gruneisen_parameter": 0.5, "least_gruneisen_parameter_of_modes_from_50_cm-1": 0.4, "modes": [{"frequency_cm-1": 88, "symmetry": "Au", "allowed_in": "neither Raman nor infrared", "gruneisen_parameter": 0.4, "slope_cm-1_per_GPa": 0.4, "kinetic_energy_and_motion": "Cu 79%, S 21%"}, {"frequency_cm-1": 116, "symmetry": "B2u", "allowed_in": "infrared", "gruneisen_parameter": 1.4, "slope_cm-1_per_GPa": 1.8, "kinetic_energy_and_motion": "Cu 90%"}, {"frequency_cm-1": 123, "symmetry": "B3u", "allowed_in": "infrared", "gruneisen_parameter": 2.3, "slope_cm-1_per_GPa": 3.3, "kinetic_energy_and_motion": "Cu 99%"}, {"frequency_cm-1": 170, "symmetry": "B3u", "allowed_in": "infrared", "gruneisen_parameter": 2.04, "slope_cm-1_per_GPa": 4.1, "kinetic_energy_and_motion": "Cu 50%, S 50%; stretches Cu–S"}, {"frequency_cm-1": 173, "symmetry": "B2u", "allowed_in": "infrared", "gruneisen_parameter": 2.7, "slope_cm-1_per_GPa": 5.5, "kinetic_energy_and_motion": "Cu 55%, S 45%; stretches Cu–S"}, {"frequency_cm-1": 175, "symmetry": "B1u", "allowed_in": "infrared", "gruneisen_parameter": 2.26, "slope_cm-1_per_GPa": 4.6, "kinetic_energy_and_motion": "Cu 50%, S 50%; stretches Cu–S"}, {"frequency_cm-1": 183, "symmetry": "B3g", "allowed_in": "Raman", "gruneisen_parameter": 0.65, "slope_cm-1_per_GPa": 1.4, "kinetic_energy_and_motion": "S 100%; turns S₂ groups"}, {"frequency_cm-1": 205, "symmetry": "B2g", "allowed_in": "Raman", "gruneisen_parameter": 0.71, "slope_cm-1_per_GPa": 1.7, "kinetic_energy_and_motion": "S 100%; turns S₂ groups"}, {"frequency_cm-1": 207, "symmetry": "Au", "allowed_in": "neither Raman nor infrared", "gruneisen_parameter": 2.28, "slope_cm-1_per_GPa": 5.5, "kinetic_energy_and_motion": "S 79%, Cu 21%; shifts S₂ groups"}, {"frequency_cm-1": 217, "symmetry": "B2u", "allowed_in": "infrared", "gruneisen_parameter": 2.14, "slope_cm-1_per_GPa": 5.4, "kinetic_energy_and_motion": "S 95%; shifts S₂ groups"}, {"frequency_cm-1": 228, "symmetry": "Ag", "allowed_in": "Raman", "gruneisen_parameter": 1.54, "slope_cm-1_per_GPa": 4.1, "kinetic_energy_and_motion": "S 100%; turns S₂ groups"}, {"frequency_cm-1": 261, "symmetry": "B3u", "allowed_in": "infrared", "gruneisen_parameter": 1.86, "slope_cm-1_per_GPa": 5.7, "kinetic_energy_and_motion": "S 99%; shifts S₂ groups"}, {"frequency_cm-1": 289, "symmetry": "B1g", "allowed_in": "Raman", "gruneisen_parameter": 1.58, "slope_cm-1_per_GPa": 5.4, "kinetic_energy_and_motion": "S 100%; turns S₂ groups"}, {"frequency_cm-1": 519, "symmetry": "B1g", "allowed_in": "Raman", "gruneisen_parameter": 0.62, "slope_cm-1_per_GPa": 3.8, "kinetic_energy_and_motion": "S 100%; stretches S–S"}, {"frequency_cm-1": 521, "symmetry": "Ag", "allowed_in": "Raman", "gruneisen_parameter": 0.5, "slope_cm-1_per_GPa": 3.0, "kinetic_energy_and_motion": "S 100%; stretches S–S"}], "bulk_modulus_GPa": 85, "percent_change_of_axes_for_1_percent_of_volume": {"a": 0.23, "b": 0.36, "c": 0.42}}, "measured": ["Measured on CuS2 (Pa-3): bulk modulus 98.8 GPa (powder, X-ray diffraction to 7 GPa).", "Measured on CuS2 (Pa-3): bulk modulus 99 GPa (powder, synchrotron X-ray diffraction in a diamond anvil cell to 29.6 GPa)."], "ground_state": {"method": "r²SCAN", "program": "dft", "energy_above_hull_meV_per_atom": 7, "magnetic_order": "none"}, "notes_on_the_results": {"notes": ["If it's really a metal, free electrons largely hide the infrared lines.", "A separate calculation of its harmonic spectrum, by frozen waves, found no imaginary mode at its own wavevectors."]}, "run_times": {"this_property": ["r²SCAN relaxation in a fixed cell, 6 runs (6 atoms, 840 k-points): from 5 s to 15 s (both of those: 2 steps) on 16 vCPUs, summing to 55 s.", "r²SCAN DFPT Γ-point phonons with their ground state, 3 runs (6 atoms, 840 k-points): 2.4 to 4.3 min each on 16 vCPUs, summing to 10 min.", "Together these used 2.9 vCPU-hours."]}}